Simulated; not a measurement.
{"formula": "KV6O11", "space_group": "P2_1", "property": "band gap", "method": {"name": "HSE06, without phonons or spin–orbit coupling", "program": "dft", "known_error": "In our tests on seven magnetic oxides of Ti or V, HSE06's gap was 0.9 to 2.2 eV wider than the measured one."}, "notes": ["The least direct gap is taken within one spin.", "HSE06 can hold up moments and open a false gap in a compound that is really a metal, as many with one d electron or a mixed valence are.", "Coordinates of k are in the reciprocal axes of the conventional cell.", "The remaining notes are on the crystal's structure and ground state.", "r²SCAN+U can choose the wrong magnetic order, or give one to a crystal that really has none.", "With a U, an order of the d orbitals can distort a crystal far more than it really does."], "values": {"band_gap_eV": 1.58, "gap_type": "indirect, but nearly direct", "valence_top_at": "zone-boundary point k = (0.5, 0, 0)", "conduction_bottom_at": "zone-boundary point k = (0.5, 0, −0.5)", "least_direct_gap_eV": 1.61, "least_direct_gap_at": "zone-boundary point k = (0.5, 0, 0)", "sizes_of_the_largest_moments_within_atomic_spheres_μB": {"V": 1.49}}, "structure": {"cell": {"a": 5.724, "b": 13.165, "c": 5.804, "beta": 119.03}, "sites": [["K", "2a", 0.1682, 0, 0.3344], ["V", "2a", 0.0032, 0.2503, 0.4933], ["V", "2a", 0.0072, 0.7522, 0.0138], ["V", "2a", 0.167, 0.5018, 0.3343], ["V", "2a", 0.486, 0.2505, 0.4914], ["V", "2a", 0.4979, 0.6056, 0.9962], ["V", "2a", 0.4981, 0.8977, 0.9988], ["O", "2a", 0.1509, 0.673, 0.8322], ["O", "2a", 0.1619, 0.3259, 0.8343], ["O", "2a", 0.1623, 0.3399, 0.3161], ["O", "2a", 0.1697, 0.6632, 0.3304], ["O", "2a", 0.1997, 0.0003, 0.8559], ["O", "2a", 0.3225, 0.1733, 0.169], ["O", "2a", 0.325, 0.8262, 0.6435], ["O", "2a", 0.3323, 0.8258, 0.1691], ["O", "2a", 0.3338, 0.172, 0.6564], ["O", "2a", 0.3377, 0.4991, 0.6749], ["O", "2a", 0.3439, 0.5001, 0.1431]], "relaxed_in": "r²SCAN+U (U = 1 eV on V)", "starting_structure": "a calculated one from the Materials Project"}, "ground_state": {"method": "r²SCAN+U", "program": "dft", "energy_above_hull_meV_per_atom": 10, "band_gap_eV": 0.42, "magnetic_order": "ferromagnetic"}, "notes_on_the_results": {"notes": ["Both edges belong to the majority spin.", "The remaining notes are on the crystal's structure and ground state.", "The crystal's structure is within 0.1 Å of space group Cmc2_1.", "The crystal's relaxation began in space group P6_3mc with 36 atoms in the primitive cell, and didn't keep that symmetry."]}, "run_times": {"this_property": ["HSE06 single point with band energies (36 atoms, 20 k-points, bands at 9 k-points, spin-polarised): 4.6 min on 16 vCPUs (AMD EPYC)."]}}